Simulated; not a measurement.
{"formula": "InRh5S8", "space_group": "F-43m", "property": "infrared spectrum", "method": {"name": "PBEsol+U (U = 3.5 eV on Rh), from the harmonic vibrations at Γ and the Born charges", "program": "dft", "known_error": "In our tests of r²SCAN on 200 measured infrared and Raman lines of 41 crystals, half of the frequencies were within 1.6% and nine in ten within 7%, soft ones worst, but no intensity was compared with a measurement; none of those tests was on a magnet or was in PBEsol+U."}, "notes": ["By symmetry, the optical modes are 3A1 + 3E, seen in Raman spectra alone; 7T2, seen in both Raman and infrared spectra; and 3T1, seen in neither.", "Only a few kinds of bond are examined in naming a mode's motion, so it may also stretch others.", "The magnetic order has less symmetry than the atoms, and the modes are averaged over its domains, so any splitting that it causes is left out.", "The lines are at their harmonic, transverse frequencies. Stability away from Γ wasn't calculated. Intensities are areas, averaged over directions and for a mole of the formula as it's written. A relative one has the largest as 100, and is null where symmetry forbids the line. Only the main shares of the kinetic energy are given.", "HSE06, or a U, can also open a gap in a crystal that is really a metal, and an insulator's response then doesn't apply to it.", "The remaining notes are on the crystal's structure and ground state.", "r²SCAN can give a metal moments that are too large, or that the real one lacks, and can choose the wrong order."], "caution": "Some of these results are doubtful; see the notes after them.", "structure": {"cell": {"a": 10.049}, "sites": [["In", "4a", 0, 0, 0], ["Rh", "4c", 0.25, 0.25, 0.25], ["Rh", "16e", 0.6226, 0.6226, 0.6226], ["S", "16e", 0.3865, 0.3865, 0.3865], ["S", "16e", 0.8586, 0.8586, 0.8586]], "relaxed_in": "r²SCAN", "starting_structure": "a calculated one from the Alexandria database"}, "values": {"infrared_active_lines": 7, "strongest_line_cm-1": null}, "ground_state": {"method": "r²SCAN", "program": "dft", "energy_above_hull_meV_per_atom": 57, "magnetic_order": "ferromagnetic"}, "notes_on_the_results": {"notes": ["In r²SCAN the gap is under 0.3 eV, so the crystal was relaxed again in PBEsol+U, with a U of 3.5 eV on Rh. These results are for that crystal, and the structure that is given is the one from which it began. The new cell is 1.3% smaller, and its gap on the k-mesh is 0.21 eV. In PBEsol+U the gap is only 0.20 eV, under the 0.3 eV that we ask of an infrared spectrum. So the spectrum's numbers are only as calculated, and none but the number of lines counts as a value.", "The Born charges, as means over directions and each element's atoms, are 2.92 for In, 0.27 for Rh and −0.54 for S. A line's dipole needn't follow from the mean Born charges, since their principal values run from −0.55 to 1.62 for Rh and from −1.09 to 1.01 for S. A flat surface's strongest phonon polariton, at which the permittivity is −1, lies at 330 cm⁻¹.", "The crystal has no gap in r²SCAN, and a separate run found one of 0.51 eV in HSE06.", "The remaining notes are on the crystal's structure and ground state.", "A distortion to a lower symmetry strains the crystal by up to 1.9% and shifts atoms by up to 0.08 Å, which is averaged out in the structure that is given.", "The ground state's bands, in r²SCAN, touch or overlap only slightly, and that functional can close a real gap.", "The ground state leaves out spin–orbit coupling, which is strong on Rh, and can change or remove the moments, and with them the order and any gap."]}, "run_times": {"this_property": ["PBEsol+U single point, 6 runs (14 atoms, spin-polarised): from 11 s (3×3×3 k-mesh, light settings) to 45 s (6×6×6 k-mesh) on 4 vCPUs (Intel Xeon), summing to 2.6 min.", "PBEsol+U search for the lowest filling of the orbitals, 2 runs (14 atoms, 2×2×2 k-mesh, spin-polarised, light settings): 9 to 16 s each on 4 vCPUs (Intel Xeon).", "PBEsol+U relaxation (14 atoms, 4×4×4 k-mesh, spin-polarised, 8 steps): 29 s on 16 vCPUs (Intel Xeon).", "PBEsol+U single point with band energies (14 atoms, 144 k-points, bands at 97 k-points, spin-polarised): 29 s on 16 vCPUs (Intel Xeon).", "PBEsol+U single point with band energies (14 atoms, 144 k-points, bands at 12 k-points, spin-polarised): 53 s on 4 vCPUs (Intel Xeon).", "PBEsol+U DFPT Γ-point phonons, permittivity and Born charges with their ground state (14 atoms, 144 k-points, further k-points of its own for the field's response, spin-polarised): 7.1 min on 16 vCPUs (Intel Xeon).", "Together these used 2.4 vCPU-hours."]}}